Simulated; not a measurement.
{"formula": "C10H16I2N4S2Zn", "space_group": "P-1", "property": "relaxed structure and formation energy", "method": {"name": "r²SCAN+rVV10", "program": "dft", "known_error": "On molecular and organic crystals with hydrogen in our tests, none with a Hubbard U, it put 14 formation energies 0.1 eV per atom below their measured enthalpies, and made volumes 5% too small, on average. Its competing phases and elements may have used any of our builds. Put on one zero, their energies agreed within 0.13 meV per atom in nine of ten, but about one magnetic run in fifty ended in another state."}, "notes": ["The values with spin–orbit coupling rest on a further run, with no atom moved. All the others leave it out.", "The hull is built from a list of measured and predicted phases of these elements, in the same method. Most of those were relaxed by a learned potential and then loosely by DFT, which in a few left the potential's cell as it was.", "The formation energy leaves out zero-point energy, which matters with so much hydrogen.", "The cohesive energy is relative to free atoms, and not to free molecules.", "An organic compound can lie far above the hull and still keep, since its bonds change only over high barriers.", "The groups are judged by their atoms' distances, and leave out bonds to metals.", "A label such as N1 counts that element's sites, in the structure's order.", "Our list of phases has no other structure of this formula, so none was compared.", "In a crystal of molecules, the gap in r²SCAN+rVV10 was typically 35 to 45% narrower than by G₀W₀ in our tests.", "With spin–orbit coupling a gap in r²SCAN+rVV10 is usually too narrow, so it needn't be nearer the real one than the gap without."], "caution": "Some of these results are doubtful; see the notes after them.", "structure": {"cell": {"a": 8.724, "b": 8.964, "c": 11.615, "alpha": 89.89, "beta": 87.77, "gamma": 70.38}, "sites": [["N", "2i", 0.0092, 0.1778, 0.1254], ["N", "2i", 0.0175, 0.3132, 0.3712], ["N", "2i", 0.2066, 0.3949, 0.4411], ["N", "2i", 0.2133, 0.0115, 0.0243], ["H", "2i", -0.009, 0.1745, 0.5161], ["H", "2i", 0.0755, 0.6515, 0.0064], ["H", "2i", 0.1806, 0.1375, 0.8648], ["H", "2i", 0.2289, 0.2788, 0.6038], ["H", "2i", 0.2931, 0.2591, 0.1328], ["H", "2i", 0.2858, 0.5836, 0.4005], ["H", "2i", 0.3285, 0.5055, 0.5419], ["H", "2i", 0.325, 0.0865, 0.321], ["H", "2i", 0.3605, 0.8596, 0.8993], ["H", "2i", 0.3358, 0.7682, 0.0321], ["H", "2i", 0.3295, 0.43, 0.0775], ["H", "2i", 0.4006, 0.8883, 0.37], ["H", "2i", 0.4104, 0.3528, 0.2114], ["H", "2i", 0.4443, 0.3998, 0.4197], ["H", "2i", 0.4581, 0.9323, 0.2294], ["H", "2i", 0.4648, 0.8838, 0.0234], ["Zn", "2i", 0.1396, 0.7167, 0.7403], ["C", "2i", 0.0117, 0.2366, 0.0168], ["C", "2i", 0.0514, 0.2511, 0.4787], ["C", "2i", 0.1143, 0.3988, 0.349], ["C", "2i", 0.1336, 0.0415, 0.1292], ["C", "2i", 0.1385, 0.1345, 0.953], ["C", "2i", 0.1696, 0.3005, 0.5227], ["C", "2i", 0.3083, 0.3711, 0.1557], ["C", "2i", 0.3242, 0.4762, 0.4514], ["C", "2i", 0.3524, 0.8724, -0.0072], ["C", "2i", 0.3599, 0.9625, 0.2951], ["S", "2i", 0.1207, 0.5024, 0.2238], ["S", "2i", 0.1842, 0.9176, 0.2471], ["I", "2i", 0.2909, 0.8912, 0.6451], ["I", "2i", 0.345, 0.4517, 0.8082]], "relaxed_in": "r²SCAN+rVV10", "before_relaxation": {"source": "a measured one from the Crystallography Open Database", "space_group": "P-1", "cell": {"a": 8.918, "b": 9.151, "c": 11.814, "alpha": 88.66, "beta": 86.89, "gamma": 71.16}, "sites": [["N", "2i", 0.029, 0.1727, 0.1285], ["N", "2i", 0.0294, 0.3158, 0.3702], ["N", "2i", 0.2127, 0.3894, 0.4454], ["N", "2i", 0.2191, 0.0003, 0.0316], ["H", "2i", 0.0049, 0.1873, 0.511], ["H", "2i", 0.0323, 0.6856, 0.0101], ["H", "2i", 0.1789, 0.1252, 0.8832], ["H", "2i", 0.2123, 0.268, 0.5937], ["H", "2i", 0.2986, 0.2919, 0.1329], ["H", "2i", 0.3056, 0.5584, 0.4137], ["H", "2i", 0.3278, 0.4944, 0.5381], ["H", "2i", 0.3381, 0.064, 0.3145], ["H", "2i", 0.3398, 0.8322, 0.9255], ["H", "2i", 0.3441, 0.7785, 0.0526], ["H", "2i", 0.3505, 0.436, 0.0999], ["H", "2i", 0.3979, 0.8972, 0.3665], ["H", "2i", 0.4005, 0.3491, 0.2147], ["H", "2i", 0.4336, 0.3987, 0.4377], ["H", "2i", 0.4436, 0.9257, 0.2398], ["H", "2i", 0.4481, 0.879, 0.0081], ["Zn", "2i", 0.1197, 0.7162, 0.742], ["C", "2i", 0.0345, 0.2223, 0.0188], ["C", "2i", 0.0565, 0.2513, 0.4764], ["C", "2i", 0.1261, 0.3984, 0.353], ["C", "2i", 0.1435, 0.0373, 0.1349], ["C", "2i", 0.1503, 0.1183, 0.9595], ["C", "2i", 0.1709, 0.296, 0.5228], ["C", "2i", 0.3181, 0.3811, 0.1616], ["C", "2i", 0.3299, 0.4668, 0.46], ["C", "2i", 0.3488, 0.8606, 0.002], ["C", "2i", 0.362, 0.956, 0.2992], ["S", "2i", 0.1386, 0.5058, 0.2316], ["S", "2i", 0.1863, 0.9209, 0.2555], ["I", "2i", 0.28, 0.8815, 0.6499], ["I", "2i", 0.3114, 0.4598, 0.8167]]}}, "values": {"formation_energy_eV_per_atom": -0.139, "energy_above_hull_meV_per_atom": 206, "cohesive_energy_eV_per_atom": 4.26, "band_gap_eV": 3.63, "gap_is_direct": false, "least_direct_gap_eV": 3.66, "density_g_per_cm3": 2.24, "volume_Å3_per_atom": 12.21, "magnetic_order": "none", "formation_energy_with_spin_orbit_eV_per_atom": -0.138, "band_gap_with_spin_orbit_eV": 3.51, "least_direct_gap_with_spin_orbit_eV": 3.54, "covalent_groups_of_non_metals_per_formula_unit": {"C5H8N2S": 2}, "dimensions_of_bonding": 0, "is_polar": false, "nearest_neighbours_Å": {"H–C": 1.08, "N–C": 1.34, "C–S": 1.73, "N–Zn": 2.0, "Zn–I": 2.58}, "neighbours": {"N1 and N2": "2 C at 1.34 to 1.37 Å (107° apart) and 1 Zn at 2.00 to 2.01 Å", "N3 and N4": "3 C at 1.36 to 1.45 Å", "H1, H2, H3, H4, H5, H6, H7, H8, H9, H10, H11, H12, H13, H14, H15 and H16": "1 C at 1.08 to 1.09 Å", "Zn": "2 N at 2.00 and 2.01 Å (102° apart) and 2 I at 2.58 and 2.59 Å [ZnN₂I₂ tetrahedron, angles 102 to 114°]", "C1, C2, C5 and C6": "1 H at 1.08 Å, 1 C at 1.37 Å and 1 N at 1.37 Å (C–C–N 106 to 109°)", "C3 and C4": "2 N at 1.34 to 1.36 Å (109° apart) and 1 S at 1.73 to 1.74 Å", "C7 and C10": "3 H at 1.09 Å and 1 S at 1.82 Å", "C8 and C9": "3 H at 1.09 Å and 1 N at 1.45 Å", "S1 and S2": "2 C at 1.73 to 1.82 Å (100° apart)", "I1 and I2": "1 Zn at 2.58 to 2.59 Å"}, "lowest_mixture_of_other_formulas": [{"formula": "NH4I", "space_group": "P4/nmm", "share_of_atoms": 0.343, "formation_energy_eV_per_atom": -0.499, "structure_is_from": "the Materials Project"}, {"formula": "(NH4)2S", "space_group": "Fm-3m", "share_of_atoms": 0.314, "formation_energy_eV_per_atom": -0.377, "structure_is_from": "OQMD"}, {"formula": "C", "share_of_atoms": 0.286}, {"formula": "ZnS", "space_group": "F-43m", "share_of_atoms": 0.057, "formation_energy_eV_per_atom": -0.973, "structure_is_from": "the Materials Project"}], "energy_above_that_mixture_meV_per_atom": 206}, "measured": ["Measured at 294 K: a = 8.918 Å, b = 9.151 Å, c = 11.814 Å, α = 88.66°, β = 86.89° and γ = 71.16° (Isaia et al., Dalton transactions, 2015; COD 7035014). The relaxed volume is 6.2% smaller. In the measured cell, the relaxed fractional coordinates put every atom but H within 0.30 Å of its measured place, and every H within 0.47 Å. A measured place of H is often rough, above all where it was found with X-rays, which hardly see H and put it too near the atom that it is bonded to."], "notes_on_the_results": {"notes": ["DFT reaches this structure both by itself and after a learned potential has taken the relaxation's first steps. No distortion of lower symmetry was looked for, except any that an order of spins or orbitals brings, so the crystal may be unstable against one.", "Its volume ends 6% smaller than in the measured structure from which it began. The calculation leaves out thermal and zero-point expansion.", "The strongest bonds, judged by their lengths, form separate ZnC₁₀N₄H₁₆S₂I₂ groups, and the shortest contact between those is H–H at 2.42 Å. Between atoms other than H it is C–C at 3.30 Å.", "The formation energy is relative to N₂ molecules, H₂ molecules, hcp Zn, graphite, orthorhombic S₈ and solid I₂.", "No moments survive from a start with parallel spins.", "The band gap is indirect, from a point near k = (−0.33, 0.08, 0.17) to Γ. At their nearest, the two edges' k-points lie 0.30 Å⁻¹ apart. The least direct gap lies at a point near k = (0.49, 0.4, −0.47). Here k is in the reciprocal axes of the conventional cell.", "Its band edges weren't searched for again with spin–orbit coupling, so its gap with that may be too wide."]}, "run_times": {"relaxation_and_ground_state": ["The learned potential PET-MAD, first guess at the structure, which DFT may not use (70 atoms): 43 s on 4 vCPUs (AMD EPYC).", "r²SCAN+rVV10 single point, 3 runs (70 atoms): from 22 s (8 k-points) to 25 s (12 k-points, spin-polarised) on 16 vCPUs (Intel Xeon), summing to 72 s.", "r²SCAN+rVV10 relaxation, 3 runs (70 atoms): from 50 s (60 k-points, 2 steps) to 2.0 min (12 k-points, 14 steps) on 16 vCPUs (Intel Xeon), summing to 4.0 min.", "r²SCAN+rVV10 single point with band energies, 3 runs (70 atoms, 12 k-points): from 24 s (bands at 15 k-points) to 43 s (bands at 37 k-points) on 16 vCPUs (Intel Xeon), summing to 98 s.", "r²SCAN+rVV10+SOC single point with band energies (70 atoms, 8 k-points, bands at 14 k-points): 56 s on 16 vCPUs (Intel Xeon).", "Together these used 2.1 vCPU-hours."]}}